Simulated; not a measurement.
{"formula": "Zn2NiTeO6", "space_group": "C2/c", "property": "Bader charges", "method": {"name": "r²SCAN+U (U = 2.4 eV on Ni), with Bader's analysis of the density", "program": "our DFT code", "known_error": "In our tests on over 100 crystals, our DFT code's and VASP's mean charges of an element differed by 0.01 e in the median, and by about 0.3 e at most, in perchlorates, where our DFT code's match a calculation with all the electrons."}, "notes": ["A Bader charge is not an oxidation state: in a salt it's usually smaller, and in an alloy it also counts how the atoms share the space.", "Our own script averages the atoms' charges, and gives any maximum of the density on a bond between two like atoms of a non-metal or metalloid to those atoms.", "The values leave out spin–orbit coupling.", "The remaining notes are on the crystal's structure and ground state.", "In our tests on oxides of divalent Mn or Ni, the gap in r²SCAN with a U was mostly too narrow, by up to 1.8 eV.", "r²SCAN+U can choose the wrong magnetic order, or give one to a crystal that really has none."], "caution": "The crystal's structure or ground state is in some doubt; see the notes after the results.", "values": {"mean_charges_e": {"Zn": 1.39, "Ni": 1.29, "Te": 3.4, "O": -1.25}, "mean_basin_volumes_Å3": {"Zn": 9.7, "Ni": 8.5, "Te": 8.6, "O": 12.0}}, "structure": {"cell": {"a": 10.149, "b": 8.578, "c": 5.352, "beta": 111.36}, "sites": [["Zn", "8f", 0.2048, 0.091, 0.3667], ["Ni", "4e", 0, 0.4126, 0.25], ["Te", "4e", 0, 0.7572, 0.25], ["O", "8f", 0.1066, 0.4073, 0.9898], ["O", "8f", 0.1155, 0.087, 0.9783], ["O", "8f", 0.1243, 0.2591, 0.5375]], "relaxed_in": "r²SCAN+U (U = 2.4 eV on Ni)", "starting_structure": "a calculated one from the Alexandria database"}, "ground_state": {"method": "r²SCAN+U", "program": "our DFT code", "energy_above_hull_meV_per_atom": 46, "magnetic_order": "ferromagnetic", "kind_of_order_is_decided_in_this_method": false}, "notes_on_the_results": {"notes": ["The remaining notes are on the crystal's structure and ground state.", "The magnetic order is undecided, since the lowest states are too close to rank with confidence.", "The gap depends on the order: in r²SCAN+U and on the same k-points, another state, with opposed spins and no net moment, has a gap that is 0.07 eV wider."]}, "run_times": {"this_property": ["Our DFT code, r²SCAN+U single point with Bader charges (20 atoms, 224 k-points, spin-polarised): 48 s on 16 vCPUs (AMD EPYC)."]}}